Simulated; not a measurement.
{"series": "Core levels after a step on amorphous SiO₂ with 4.1 OH per nm²: first M(C₅H₅)(NMe₂)₃ binds at O–H and loses NMe₂ as HNMe₂; and in this step the grafted group loses NMe₂ as HNMe₂ to another O–H", "what_changes": "the central atom M", "about": "These values are gathered from the members' own records, and the series may have further members that aren't given here. A pair of members is compared in the methods that have both. The methods disagree on it if two put it in opposite orders, each by more than any stated margin, and it's otherwise too close to tell if one is within that margin. Signs are counted likewise. A percentage is null where the mean size is within the margin. Agreement between methods doesn't show that they're right.", "quantities": [{"quantity": "N 1s binding energy from the clean face's vacuum level, in eV", "methods_and_checks": ["Plane-wave PAW DFT in VASP 6.6.1, as the difference of total energies with and without a core hole, corrected on a surface for the hole's periodic images. Each functional takes the same structure, which r²SCAN+rVV10 in our DFT code relaxed, mostly from a learned potential's proposal. Each element's binding energies are tied to one measured line, so the functionals' agreement on their size shows little, and it's their changes between members that test them. The runs have a frozen core, and on our test molecules r²SCAN's 2p shifts of Al, Si, P and S were on average 6 to 7% larger than all-electron PySCF's, by up to 0.6 eV, and some metals' were off by as large a share or more. A small shift whose initial- and final-state parts nearly cancel can be off by a larger one. A member with unlike atoms of an element gives the sort that its note names. Unless the quantity names an element, that atom can be of another element from one member to the next, as the one that binds comes first. Outside metals each face has its own zero, its vacuum level, so a change of binding energy between faces includes that of their potentials, and spectra wouldn't show it as it stands. Members can differ in their site and coverage, and their own records have the known errors."], "members": [{"member": "Hf", "note": "1s of N in C7H11HfN, bonded to 2 C and Hf; its sort is unchecked against measurements", "r²SCAN": 403.88, "HSE06": 403.94, "PBEsol": 404.04}, {"member": "Zr", "note": "1s of N in C7H11NZr, bonded to 2 C and Zr; its sort is unchecked against measurements", "r²SCAN": 403.85, "HSE06": 403.92, "PBEsol": 404.01}], "agreement": {"margin": 0.1, "all methods": {"on_each_member's_sign": {"agree": 2, "disagree": 0}, "on_each_pair's_order": {"agree": 0, "disagree": 0, "too_close_to_tell": 1}}, "HSE06 against r²SCAN": {"on_each_member's_sign": {"agree": 2, "disagree": 0}, "on_each_pair's_order": {"agree": 0, "disagree": 0, "too_close_to_tell": 1}, "mean_difference": 0.065, "mean_absolute_difference_as_percent_of_the_mean_size": 0.0, "mean_absolute_difference_in_changes_between_members_as_percent_of_their_mean_size": null}, "PBEsol against r²SCAN": {"on_each_member's_sign": {"agree": 2, "disagree": 0}, "on_each_pair's_order": {"agree": 0, "disagree": 0, "too_close_to_tell": 1}, "mean_difference": 0.16, "mean_absolute_difference_as_percent_of_the_mean_size": 0.0, "mean_absolute_difference_in_changes_between_members_as_percent_of_their_mean_size": null}}}, {"quantity": "C 1s binding energy from the clean face's vacuum level, in eV", "methods_and_checks": ["Plane-wave PAW DFT in VASP 6.6.1, as the difference of total energies with and without a core hole, corrected on a surface for the hole's periodic images. Each functional takes the same structure, which r²SCAN+rVV10 in our DFT code relaxed, mostly from a learned potential's proposal. Each element's binding energies are tied to one measured line, so the functionals' agreement on their size shows little, and it's their changes between members that test them. The runs have a frozen core, and on our test molecules r²SCAN's 2p shifts of Al, Si, P and S were on average 6 to 7% larger than all-electron PySCF's, by up to 0.6 eV, and some metals' were off by as large a share or more. A small shift whose initial- and final-state parts nearly cancel can be off by a larger one. A member with unlike atoms of an element gives the sort that its note names. Unless the quantity names an element, that atom can be of another element from one member to the next, as the one that binds comes first. Outside metals each face has its own zero, its vacuum level, so a change of binding energy between faces includes that of their potentials, and spectra wouldn't show it as it stands. Members can differ in their site and coverage, and their own records have the known errors."], "members": [{"member": "Hf", "note": "1s of C in C7H11HfN, bonded to 3 H and N; its sort is unchecked against measurements", "r²SCAN": 291.25, "HSE06": 291.29, "PBEsol": 291.19}, {"member": "Zr", "note": "1s of C in C7H11NZr, bonded to 3 H and N; its sort is unchecked against measurements", "r²SCAN": 291.29, "HSE06": 291.32, "PBEsol": 291.23}], "agreement": {"margin": 0.1, "all methods": {"on_each_member's_sign": {"agree": 2, "disagree": 0}, "on_each_pair's_order": {"agree": 0, "disagree": 0, "too_close_to_tell": 1}}, "HSE06 against r²SCAN": {"on_each_member's_sign": {"agree": 2, "disagree": 0}, "on_each_pair's_order": {"agree": 0, "disagree": 0, "too_close_to_tell": 1}, "mean_difference": 0.035, "mean_absolute_difference_as_percent_of_the_mean_size": 0.0, "mean_absolute_difference_in_changes_between_members_as_percent_of_their_mean_size": null}, "PBEsol against r²SCAN": {"on_each_member's_sign": {"agree": 2, "disagree": 0}, "on_each_pair's_order": {"agree": 0, "disagree": 0, "too_close_to_tell": 1}, "mean_difference": -0.06, "mean_absolute_difference_as_percent_of_the_mean_size": 0.0, "mean_absolute_difference_in_changes_between_members_as_percent_of_their_mean_size": null}}}, {"quantity": "shift from the substrate's own line, of a surface atom that the species has changed, in eV", "methods_and_checks": ["Plane-wave PAW DFT in VASP 6.6.1, as the difference of total energies with and without a core hole, corrected on a surface for the hole's periodic images. Each functional takes the same structure, which r²SCAN+rVV10 in our DFT code relaxed, mostly from a learned potential's proposal. Each element's binding energies are tied to one measured line, so the functionals' agreement on their size shows little, and it's their changes between members that test them. The runs have a frozen core, and on our test molecules r²SCAN's 2p shifts of Al, Si, P and S were on average 6 to 7% larger than all-electron PySCF's, by up to 0.6 eV, and some metals' were off by as large a share or more. A small shift whose initial- and final-state parts nearly cancel can be off by a larger one. A member with unlike atoms of an element gives the sort that its note names. Unless the quantity names an element, that atom can be of another element from one member to the next, as the one that binds comes first. Outside metals each face has its own zero, its vacuum level, so a change of binding energy between faces includes that of their potentials, and spectra wouldn't show it as it stands. Members can differ in their site and coverage, and their own records have the known errors."], "members": [{"member": "Hf", "note": "1s of surface O bonded to Si, and to Hf of the species; its sort is unchecked against measurements", "r²SCAN": -1.02, "HSE06": -0.99, "PBEsol": -0.91}, {"member": "Zr", "note": "1s of surface O bonded to Si, and to Zr of the species; its sort is unchecked against measurements", "r²SCAN": -1.22, "HSE06": -1.19, "PBEsol": -1.1}], "agreement": {"margin": 0.1, "all methods": {"on_each_member's_sign": {"agree": 2, "disagree": 0}, "on_each_pair's_order": {"agree": 1, "disagree": 0}}, "HSE06 against r²SCAN": {"on_each_member's_sign": {"agree": 2, "disagree": 0}, "on_each_pair's_order": {"agree": 1, "disagree": 0}, "mean_difference": 0.03, "mean_absolute_difference_as_percent_of_the_mean_size": 2.7, "mean_absolute_difference_in_changes_between_members_as_percent_of_their_mean_size": 0.0}, "PBEsol against r²SCAN": {"on_each_member's_sign": {"agree": 2, "disagree": 0}, "on_each_pair's_order": {"agree": 1, "disagree": 0}, "mean_difference": 0.115, "mean_absolute_difference_as_percent_of_the_mean_size": 10.3, "mean_absolute_difference_in_changes_between_members_as_percent_of_their_mean_size": 5.0}}}]}